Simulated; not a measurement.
{"formula": "Ba2B4Se13", "space_group": "P2_1/c", "property": "point defect", "of": {"defect": "Se vacancy", "site": ["Se", "4e", 0.0395, 0.1501, 0.8381]}, "method": {"name": "r²SCAN supercell at one k-point, searched from several starting structures in PBEsol, corrected for its size, and set against HSE06's band edges", "program": "VASP 6.6.1, with our DFT code for the band edges and the permittivity, and pydefect 0.10.1 for the correction", "known_error": "Seven anion vacancies' levels were 0.6 eV from measured ones on average; formation energies were 0.5 eV off for Schottky and Frenkel pairs, nearly all in halides, and a like calculation of neutral oxygen vacancies was 0.8 eV off."}, "notes": ["Charges from +2 to −4 were calculated, in a supercell of 76 atoms whose images lie 11.8 Å apart. There, at one mean-value k-point, away from Γ, VASP relaxed 21 defect structures with PBEsol, and then, with r²SCAN, the best at each charge that the defect held. A relaxation stops, often at its first step in the second functional, once it is predicted to gain under 4 meV more in the first or 8 meV in the second, and that gain is counted. One that runs out of steps may have up to 50 meV left. The size correction (after Kumagai and Oba) uses a static permittivity of 8.4 to 11.1 by axis. Of three sites it is on the one that is lowest at a charge of 0, by 0.08 and 2.27 eV in PBEsol. Its other charges were started only there, and on another site its levels may differ. Of the 13 sites that Se has, only three were calculated.", "Only the nearest neighbours are listed, so longer bonds may be left out.", "The remaining notes are on the crystal's structure and ground state.", "The gap in r²SCAN is typically 20 to 30% too narrow, by our tests."], "caution": "Some of these results are doubtful; see the notes after them.", "structure": {"cell": {"a": 12.89, "b": 11.791, "c": 13.103, "beta": 103.54}, "sites": [["Ba", "4e", 0.1028, 0.1008, 0.2197], ["Ba", "4e", 0.3624, 0.5909, 0.1081], ["B", "4e", 0.0299, 0.726, 0.0876], ["B", "4e", 0.2167, 0.2204, 0.52], ["B", "4e", 0.2368, 0.7314, 0.2948], ["B", "4e", 0.4842, 0.7269, 0.3993], ["Se", "4e", 0.0395, 0.1501, 0.8381], ["Se", "4e", 0.0864, 0.1153, 0.4878], ["Se", "4e", 0.1026, 0.6823, 0.4905], ["Se", "4e", 0.1323, 0.6254, 0.1951], ["Se", "4e", 0.1655, 0.6734, 0.8915], ["Se", "4e", 0.1849, 0.1131, 0.9844], ["Se", "4e", 0.2821, 0.2061, 0.6777], ["Se", "4e", 0.2976, 0.6422, 0.7144], ["Se", "4e", 0.3107, 0.1433, 0.433], ["Se", "4e", 0.3543, 0.621, 0.3706], ["Se", "4e", 0.419, 0.1545, 0.1857], ["Se", "4e", 0.4415, 0.6087, 0.8637], ["Se", "4e", 0.4552, 0.2255, 0.9426]], "relaxed_in": "r²SCAN", "starting_structure": "a measured one from the Crystallography Open Database"}, "values": {"stable_charges": null, "transition_levels": null, "formation_energy_with_fermi_level_at_valence_band_top_eV": null, "formation_energy_with_fermi_level_in_mid_gap_eV": null}, "ground_state": {"method": "r²SCAN", "program": "our DFT code", "energy_above_hull_meV_per_atom": 0, "magnetic_order": "none"}, "notes_on_the_results": {"notes": ["The band edges are HSE06's, by our DFT code, 2.2 eV apart. Aligned by the mean electrostatic potential, HSE06's valence-band top lies 0.35 eV below r²SCAN's, and its conduction-band bottom 0.29 eV above r²SCAN's, whose gap is 1.61 eV with the supercell's settings. Unless it is said below, a deep level stays put while those edges move, so its depth changes by that edge's shift.", "The defect's levels aren't settled, since at a charge of −4 the whole cell rearranged. Started from the same rearrangement, the perfect supercell gains nothing that matters in PBEsol, so the rearrangement is the defect's own, and reaches too far for this cell.", "The study goes on without counting those runs of the defect, so none of the numbers below is settled. That leaves no calculated state at a charge of −4, though one there may be stable. It may lie far lower, so any formation energy below may be far too high, and any charge beyond those that were calculated is a guess. As the Fermi level rises through the gap, the defect's charge goes from 0 to −2, then −3. (0/−2) lies 1.39 eV above the valence-band top and 0.86 eV below the conduction-band bottom. It takes more than one electron at once (negative U), and there the charge −1 lies 0.38 eV higher. (−2/−3) lies 1.82 eV above the valence-band top and 0.42 eV below the conduction-band bottom.", "At a charge of 0, one Se atom nearby moves 1.6 Å, to lie between two empty sites, and then has 2 B at 2.08 to 2.12 Å. At a charge of −2, one Se atom nearby moves 1.7 Å, to lie between two empty sites, and then has 2 B at 2.08 Å, while 2 other Se atoms move 0.9 to 1.0 Å, and two Se have formed a bond of 2.83 Å. At a charge of −3, with one unpaired electron and 78% of the atoms' spin on two Se, one Se atom nearby moves 1.7 Å, to lie between two empty sites, and then has 2 B at 2.08 Å, while 2 other Se atoms move 0.9 to 1.0 Å towards the site, and two Se have formed a bond of 2.82 Å.", "Formation energy, not settled: 0.76 eV with the Fermi level in mid-gap (0.76 eV at the valence-band top and −1.38 eV at the conduction-band bottom), under the conditions of growth that favour the defect most, with a chemical potential, counted from the element at 0 K, of −0.11 eV for Se, in equilibrium with solid BaB₂Se₄ (structure by analogy). Under the conditions that favour it least, it costs 0.11 eV more. Where the energy is below zero, the defect would form until it had moved the Fermi level.", "At a charge of −1 the defect can capture an electron from the conduction-band bottom, which frees 1.25 eV. Its luminescence isn't settled, since with the atoms held the charge of −2 didn't stay on the defect, so these numbers are only for information. The atoms then move, by 24.2 amu^½ Å in mass-weighted distance, and give 1.39 eV to phonons, which is more than that, so it gives off no light. Of that relaxation, 0.05 eV is the correction for the cell's size, mostly for the ions' polarisation beyond it. The motion and its forces are only those within the cell. By the forces that set off that motion, the phonons' mean energy is 11 meV, and so the Huang–Rhys factor is 124. The two states' parabolas cross 0.00 eV up, which is the classical barrier to capture without light. Any error in HSE06's gap passes into these energies. This capture is at the level (−1/−2), 1.00 eV above the valence-band top and 1.25 eV below the conduction-band bottom. That isn't among the levels above, since the state at a charge of −1 misses being stable by 0.38 eV where it comes nearest. In that state, with one unpaired electron and 79% of the atoms' spin on two Se, one Se atom nearby moves 1.6 Å, to lie between two empty sites, and then has 2 B at 2.09 to 2.12 Å.", "At a charge of −4 at least one starting structure didn't settle, or rearranged the whole cell, and is left out.", "These further numbers aren't settled. A state at a charge of −4 isn't counted, since the whole cell rearranged. If it is counted, then by r²SCAN's own states, at 0, −1, −2, −3 and −4, (−3/−4) lies 0.23 eV below the conduction-band bottom."]}, "run_times": {"this_property": ["Our DFT code, r²SCAN single point (76 atoms, 6 k-points): 21 s on 16 vCPUs (AMD EPYC).", "Our DFT code, HSE06 single point with band energies (76 atoms, 2 k-points, bands at 1 k-point): 45 min on 32 vCPUs (AMD EPYC).", "Our DFT code, r²SCAN single point with band energies (76 atoms, 12 k-points, bands at 4 k-points): 39 s on 16 vCPUs (AMD EPYC).", "Our DFT code, r²SCAN DFPT Γ-point phonons, permittivity and Born charges with their ground state (76 atoms, 8 k-points, further k-points of its own for the field's response): 32 min on 16 vCPUs (AMD EPYC).", "pydefect, finite-size charge corrections, 22 runs: 2 to 4 s each on 4 vCPUs (AMD EPYC), summing to 59 s.", "Its runs, timed or not, include those on the perfect crystal, and any on an element, but not those behind its hull of competing phases."]}}